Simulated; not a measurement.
{"formula": "MgInMoO4", "space_group": "Imma", "property": "core-level binding energy in X-ray photoemission", "of": {"line": "Mg 2p3/2"}, "method": {"name": "HSE06 without the valence electrons' spin–orbit coupling, with a core electron taken out of one atom in a supercell of 84 atoms, and the valence electrons relaxed (ΔSCF)", "program": "dft", "known_error": "In our tests without moments, this calculation in HSE06 missed 25 measured lines of B to Ti by 0.45 eV on average, mostly on the low side."}, "notes": ["The spins were started in the crystal's antiferromagnetic order, but without its U.", "Counted from the valence band's top, an energy tells as much of that top as of the atom's charge, and a spectrum that is counted from the Fermi level would lie higher.", "The energies are the calculation's own, with no measured line to set their scale. In the supercell, the DFT code's search for a lower state of the electrons was off. Satellites, vibrations and surfaces are left out.", "The remaining notes are on the crystal's structure and ground state.", "The gap in r²SCAN+U may be too narrow, but a U on Mo or W can also open a gap in a crystal that is really a metal.", "r²SCAN+U can choose the wrong magnetic order, or give one to a crystal that really has none."], "caution": "The crystal's structure or ground state is in some doubt; see the notes after the results.", "structure": {"cell": {"a": 6.344, "b": 6.128, "c": 8.976}, "sites": [["Mg", "4e", 0, 0.25, 0.6245], ["In", "4c", 0.25, 0.25, 0.25], ["Mo", "4a", 0, 0, 0], ["O", "8h", 0, 0.0089, 0.2393], ["O", "8i", 0.2397, 0.25, 0.0063]], "relaxed_in": "r²SCAN+U (U = 2.7 eV on Mo)", "starting_structure": "a calculated one from the Alexandria database"}, "values": {"binding_energy_from_the_valence_band_top_eV": 49.49, "counted_from": "the valence band's top"}, "ground_state": {"method": "r²SCAN+U", "program": "dft", "energy_above_hull_meV_per_atom": 28, "magnetic_order": "antiferromagnetic"}, "notes_on_the_results": {"notes": ["The same calculation in plain r²SCAN gives 51.53 eV. Part of that difference is the core's own, and alike in all of the element's crystals.", "The hole leaves the supercell charged. The DFT code adds 0.48 eV for its periodic images, with the electrons' permittivity of 4.2 to 4.5 that it gives in PBEsol+U.", "The remaining notes are on the crystal's structure and ground state.", "A U works against bonds between atoms of Mo or W, and favours moments in their place. In this crystal, atoms of Mo or W have moments, and their polyhedra share edges or faces. Not all such neighbours really bond. But if these do, their moments, their couplings and the gap may be false, and a form with shorter bonds may be more stable. An oxide may also seem much more stable than it is: of 36 with such moments, the U lowered the energy above the hull in 28, and by over 100 meV per atom in 11."]}, "run_times": {"this_property": ["HSE06 single point (28 atoms, 15 k-points, spin-polarised): 44 s on 16 vCPUs (Intel Xeon).", "PBEsol+U DFPT permittivity and Born charges with their ground state (28 atoms, 64 k-points, further k-points of its own for the field's response, spin-polarised): 95 s on 16 vCPUs (Intel Xeon).", "pydefect, image-charge correction: 2 s on 4 vCPUs (AMD EPYC).", "HSE06 ΔSCF core-level binding energy from a ground state and a core-hole run (84 atoms, 5 k-points, spin-polarised): 39 min on 32 vCPUs (Intel Xeon).", "r²SCAN+U single point (28 atoms, 15 k-points, spin-polarised): 22 s on 4 vCPUs (Intel Xeon).", "r²SCAN single point (28 atoms, 15 k-points, spin-polarised): 20 s on 4 vCPUs (Intel Xeon).", "r²SCAN ΔSCF core-level binding energy from a ground state and a core-hole run (84 atoms, 5 k-points, spin-polarised): 87 s on 16 vCPUs (AMD EPYC).", "Together these used 22 vCPU-hours."]}}